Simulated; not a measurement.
{"material": "amorphous Al₆₉Ta₁₃Zr₁₀Sc₈ oxide", "family": "amorphous high-κ oxides", "design": {"base": "Al", "second": "Sc", "second_percent": 8, "third": "Ta", "third_percent": 13, "fourth": "Zr", "fourth_percent": 10, "nitrogen": 0}, "nominal_atomic_percent": {"Al": 25.75, "O": 62.69, "Sc": 2.99, "Ta": 4.85, "Zr": 3.73}, "method": "One cell of this glass, which learned potentials quenched from the melt and DFT then relaxed. One cell's values scatter about the glass's. Springs kept the hot anions from pairing. So fast a quench leaves more disorder than a real glass has, and the composition may really crystallise or unmix. VASP then calculated the cells in r²SCAN+rVV10 at one k-point, without spin. A cell counts as relaxed if no force is over 0.15 eV/Å. A learned potential proposes how the ions follow a strain or a field, and directions in which it slides are pinned. That can leave one cell's modulus a fifth too high. The moduli are Voigt's averages, an upper bound. Neighbours are counted within 1.32 times the cation's usual distance to its three nearest anions, and their means are over the cations. The mean bond length averages each kind of bond's median. The formation energy is from the elements' crystals and molecules, whose runs had their own cutoff and k-meshes, with no correction. The electrons' responses are plain r²SCAN's. The spectrum is of independent electrons on a finer mesh, with the empty bands raised by HSE06's shift. Tauc's line is fitted where α is 30,000 to 200,000 per cm, and no gap is given where it ends well below the cells' lowest transitions. The index is at 633 nm, from ε∞ in a finite field, with that spectrum's dispersion.", "check_against_measurements": {"summary": "Against measurements on dense films and bulk glasses of oxides and oxynitrides, this method's mean error, and its root-mean-square error in a change, were: density 1% low and 5% (45 cases); Young's modulus 18% low and 21% (29 cases); index 1% high and 3% (34 cases); dielectric constant κ 3% low and 37% (76 cases); Tauc gap 13% low and 23% (31 cases, and 1 with no value). Over amorphous materials of all sorts, they were 1% high and 2% for 50 bond lengths, and 1% high and 13% for 53 coordination numbers. No formation energy or thermal conductivity was compared.", "properties": {"density": {"bar": "met", "least_change_taken_as_resolved": "12%"}, "Young's modulus": {"bar": "missed, with an error in a change of 21% (23% among films), against a bar of 11% and 64% for predicting no change", "least_change_taken_as_resolved": "26%"}, "refractive index": {"bar": "missed, with an error in a change of 4.1% among films, against a bar of 3.5% and 19% for predicting no change", "least_change_taken_as_resolved": "7%"}, "dielectric constant κ": {"bar": "missed, with an error in a change of 37% (45% among films), against a bar of 15% and 90% for predicting no change", "least_change_taken_as_resolved": "57%"}, "Tauc gap": {"bar": "missed, with an error in a change of 23%, against a bar of 9% and 39% for predicting no change", "least_change_taken_as_resolved": "26%"}, "mean bond length": {"bar": "missed, with an error in a change of 2.7% among films, against a bar of 2% and 22% for predicting no change", "least_change_taken_as_resolved": "4%"}, "mean coordination number": {"bar": "missed, with an error in a change of 13% (15% among films), against a bar of 10% and 69% for predicting no change", "least_change_taken_as_resolved": "17%"}}}, "atoms_in_the_cell": {"Al": 26, "O": 64, "Sc": 3, "Ta": 5, "Zr": 4}, "density_g_per_cm3": 4.253, "youngs_modulus_gpa": 108.6, "mean_coordination": 4.763, "mean_bond_length_angstrom": 1.892, "formation_energy_ev_per_atom": -3.266, "bulk_modulus_gpa": 87.007, "shear_modulus_gpa": 42.029, "failures": [], "structure_from_the_learned_potential": {"cubic_cell_side_angstrom": 10.725, "positions_angstrom": {"Al": [[8.658, 4.177, 8.892], [4.84, 6.42, 7.584], [7.558, 7.09, 9.438], [10.262, 0.736, 9.297], [9.717, 2.426, 0.92], [2.39, 3.943, 2.839], [10.407, 6.559, 9.584], [3.42, 2.456, 9.118], [10.334, 4.156, 5.839], [0.772, 3.828, 10.21], [8.559, 0.233, 2.895], [2.614, 4.794, 5.801], [9.947, 5.024, 2.874], [6.083, 1.987, 2.454], [5.741, 7.974, 1.209], [1.574, 6.337, 1.19], [2.043, 1.414, 0.787], [3.524, 8.361, 9.767], [1.352, 2.084, 7.399], [7.358, 1.632, 10.117], [6.136, 1.224, 5.066], [2.647, 7.764, 5.057], [7.473, 4.469, 1.777], [8.843, 9.605, 5.588], [0.023, 2.199, 3.754], [4.892, 0.154, 0.121]], "O": [[5.435, 0.227, 6.289], [7.614, 2.734, 8.698], [10.322, 1.77, 7.893], [10.24, 8.663, 6.145], [10.323, 9.746, 8.908], [6.804, 4.729, 0.159], [2.225, 10.632, 1.876], [2.113, 9.215, 9.123], [9.036, 1.151, 10.471], [1.287, 3.659, 6.362], [9.095, 8.017, 3.715], [1.745, 6.272, 5.419], [0.883, 0.54, 10.436], [9.891, 1.339, 2.399], [3.953, 6.753, 9.112], [4.835, 6.488, 0.953], [0.23, 6.437, 2.397], [3.468, 10.376, 4.698], [3.491, 1.214, 10.382], [8.832, 5.903, 9.225], [4.689, 9.098, 0.264], [1.439, 8.465, 4.024], [6.735, 2.715, 5.792], [2.494, 8.626, 6.594], [1.73, 3.006, 9.008], [2.193, 7.84, 0.463], [9.829, 5.349, 4.671], [7.271, 7.644, 0.365], [6.197, 0.424, 9.684], [9.77, 2.568, 5.194], [1.399, 0.223, 7.013], [9.081, 3.713, 2.0], [0.48, 7.231, 8.217], [6.454, 5.789, 4.871], [9.236, 4.143, 7.214], [4.84, 1.922, 4.053], [8.04, 9.685, 1.818], [0.655, 3.802, 3.335], [1.489, 1.221, 4.022], [2.943, 2.403, 2.146], [0.842, 5.551, 10.42], [7.047, 2.216, 1.003], [6.246, 3.774, 2.889], [7.704, 8.464, 8.447], [4.152, 5.118, 6.635], [9.761, 3.589, 10.106], [3.356, 4.173, 4.322], [10.524, 9.247, 1.866], [3.272, 1.796, 7.493], [7.23, 8.908, 5.483], [4.199, 7.517, 4.394], [9.556, 10.546, 4.308], [7.135, 0.996, 3.601], [0.819, 2.745, 0.852], [5.452, 7.78, 6.687], [4.305, 3.805, 9.736], [4.933, 0.638, 1.88], [9.957, 7.766, 0.052], [8.16, 0.151, 6.755], [6.307, 8.014, 2.856], [8.378, 6.0, 2.187], [6.24, 6.009, 8.721], [2.648, 5.117, 1.647], [4.489, 9.539, 8.349]], "Sc": [[10.679, 7.163, 4.549], [5.406, 4.095, 4.747], [0.669, 10.108, 3.402]], "Ta": [[6.035, 7.555, 4.668], [0.8, 8.967, 7.592], [5.16, 5.36, 10.262], [3.364, 0.819, 3.245], [8.859, 7.964, 1.837]], "Zr": [[8.463, 2.161, 6.803], [3.46, 10.517, 6.844], [0.757, 9.246, 0.087], [6.402, 9.526, 7.526]]}}, "structure_relaxed_by_dft": {"cubic_cell_side_angstrom": 10.691, "positions_angstrom": {"Al": [[8.592, 4.188, 8.895], [4.822, 6.405, 7.57], [7.54, 7.075, 9.408], [10.234, 0.725, 9.253], [9.699, 2.43, 0.903], [2.389, 3.926, 2.83], [10.392, 6.554, 9.552], [3.431, 2.452, 9.054], [10.296, 4.161, 5.833], [0.776, 3.825, 10.158], [8.543, 0.233, 2.871], [2.606, 4.756, 5.797], [9.906, 5.01, 2.863], [6.049, 1.967, 2.434], [5.729, 7.953, 1.23], [1.57, 6.328, 1.194], [2.055, 1.428, 0.754], [3.514, 8.339, 9.736], [1.347, 2.067, 7.366], [7.342, 1.603, 10.067], [6.114, 1.207, 5.042], [2.626, 7.7, 5.049], [7.443, 4.469, 1.756], [8.803, 9.596, 5.578], [0.018, 2.205, 3.739], [4.893, 0.137, 0.085]], "O": [[5.399, 0.219, 6.262], [7.574, 2.726, 8.669], [10.289, 1.769, 7.861], [10.187, 8.647, 6.129], [10.277, 9.703, 8.892], [6.842, 4.698, 0.104], [2.196, 10.595, 1.836], [2.076, 9.15, 9.109], [9.019, 1.147, 10.431], [1.273, 3.633, 6.336], [9.038, 8.005, 3.728], [1.714, 6.22, 5.417], [0.905, 0.556, 10.365], [9.871, 1.342, 2.38], [3.948, 6.724, 9.112], [4.864, 6.435, 1.008], [0.2, 6.432, 2.372], [3.431, 10.312, 4.656], [3.506, 1.203, 10.317], [8.818, 5.907, 9.2], [4.681, 9.055, 0.267], [1.425, 8.401, 4.015], [6.697, 2.706, 5.765], [2.473, 8.584, 6.571], [1.739, 2.998, 8.964], [2.206, 7.83, 0.493], [9.769, 5.33, 4.653], [7.251, 7.612, 0.371], [6.204, 0.376, 9.599], [9.727, 2.58, 5.17], [1.383, 0.206, 6.996], [9.041, 3.7, 1.989], [0.472, 7.156, 8.141], [6.479, 5.778, 4.862], [9.197, 4.148, 7.212], [4.824, 1.901, 4.021], [8.021, 9.658, 1.788], [0.653, 3.803, 3.311], [1.495, 1.242, 4.004], [2.954, 2.398, 2.116], [0.859, 5.544, 10.386], [6.982, 2.17, 0.97], [6.213, 3.759, 2.851], [7.693, 8.452, 8.427], [4.135, 5.095, 6.636], [9.729, 3.587, 10.072], [3.346, 4.136, 4.317], [10.489, 9.233, 1.909], [3.261, 1.788, 7.431], [7.195, 8.916, 5.495], [4.181, 7.433, 4.41], [9.531, 10.534, 4.301], [7.114, 0.988, 3.582], [0.83, 2.745, 0.836], [5.42, 7.778, 6.69], [4.309, 3.783, 9.712], [4.914, 0.601, 1.851], [9.963, 7.756, 0.064], [8.127, 0.171, 6.754], [6.263, 8.044, 2.877], [8.337, 5.992, 2.186], [6.227, 5.999, 8.692], [2.653, 5.113, 1.653], [4.441, 9.509, 8.352]], "Sc": [[10.604, 7.152, 4.576], [5.405, 4.096, 4.719], [0.69, 10.078, 3.445]], "Ta": [[6.021, 7.545, 4.689], [0.782, 8.919, 7.586], [5.153, 5.345, 10.244], [3.365, 0.802, 3.207], [8.843, 7.935, 1.832]], "Zr": [[8.428, 2.18, 6.781], [3.438, 10.465, 6.806], [0.783, 9.256, 0.154], [6.387, 9.544, 7.556]]}}, "run_times": ["melt and quench on the learned potential PET-MAD-S 1.6 (with VASP's single points, to correct its pressure), 6 runs (99 to 102 atoms): 8,075 to 8,528 s each on 4 vCPUs (AMD EPYC).", "r²SCAN+rVV10 relaxation in VASP, 6 runs (99 to 102 atoms): 327 to 1,698 s each on 16 vCPUs (AMD EPYC).", "r²SCAN response to a field in VASP, 4 runs (99 to 102 atoms): 1,435 to 2,393 s each on 16 vCPUs (AMD EPYC).", "r²SCAN+rVV10 force constants in VASP, 4 runs (99 to 102 atoms): 698 to 864 s each on 16 vCPUs (AMD EPYC).", "r²SCAN+rVV10 elastic constants in VASP, 6 runs (99 to 102 atoms): 696 to 1,580 s each on 16 vCPUs (AMD EPYC, Intel Xeon).", "HSE06 levels in VASP, 4 runs (99 to 102 atoms): 145 to 694 s each on 16 vCPUs (AMD EPYC).", "r²SCAN optical spectrum in VASP, 4 runs (99 to 102 atoms): 591 to 771 s each on 16 vCPUs (AMD EPYC, Intel Xeon)."]}